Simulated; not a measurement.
{"formula": "YBr4", "space_group": "C2/m", "property": "relaxed structure and formation energy", "method": {"name": "r²SCAN+rVV10", "program": "dft", "known_error": "On layered crystals in our tests, it missed measured formation enthalpies by 0.08 eV per atom and volumes by 1.9% on average. Its competing phases and elements may have used any of our builds. Put on one zero, their energies agreed within 0.13 meV per atom in nine of ten, but about one magnetic run in fifty ended in another state."}, "notes": ["A learned potential took the relaxation's first steps, and DFT finished it. No distortion of lower symmetry was looked for, except any that an order of spins or orbitals brings, so the crystal may be unstable against one.", "The hull is built from a list of measured and predicted phases of these elements, in the same method. Most of those were relaxed by a learned potential and then loosely by DFT, which in a few left the potential's cell as it was.", "In our tests the cohesive energies of 22 transition metals missed by 0.4 eV per atom on average, and a compound carries its elements' errors in proportion.", "A label such as Br1 counts that element's sites, in the structure's order.", "The formation energy is relative to hcp Y (ferromagnetic in r²SCAN+rVV10, unlike the real metal; the moments lower that metal by about 40 meV per Y atom) and solid Br₂.", "Our list of phases has no other structure of this formula, so none was compared.", "The gap of a halide in r²SCAN+rVV10 is typically 25 to 35% too narrow, by our tests."], "structure": {"cell": {"a": 7.201, "b": 12.289, "c": 9.162, "beta": 99.18}, "sites": [["Y", "4g", 0, 0.1693, 0], ["Br", "4i", 0.0962, 0, 0.8207], ["Br", "4i", 0.3577, 0, 0.5417], ["Br", "8j", 0.1464, 0.3206, 0.8229]], "relaxed_in": "r²SCAN+rVV10", "before_relaxation": {"source": "a calculated one from the Alexandria database", "space_group": "C2/m", "cell": {"a": 7.349, "b": 12.67, "c": 9.758, "beta": 92.73}, "sites": [["Y", "4g", 0, 0.1698, 0], ["Br", "4i", 0.108, 0, 0.8319], ["Br", "4i", 0.3838, 0, 0.5773], ["Br", "8j", 0.1769, 0.3139, 0.8334]]}}, "values": {"formation_energy_eV_per_atom": -1.651, "energy_above_hull_meV_per_atom": 54, "cohesive_energy_eV_per_atom": 3.71, "band_gap_eV": 2.34, "gap_is_direct": false, "least_direct_gap_eV": 2.36, "density_g_per_cm3": 3.39, "volume_Å3_per_atom": 40.02, "magnetic_order": "none", "dimensions_of_bonding": 2, "is_polar": false, "nearest_neighbours_Å": {"Br–Br": 2.3, "Y–Br": 2.78}, "neighbours": {"Y": "6 Br (2 at 2.78, 2 at 2.80 and 2 at 2.81 Å) [YBr₆ octahedron, angles 84 to 96°]", "Br1": "2 Y at 2.81 Å (96° apart)", "Br2": "1 Br at 2.30 Å", "Br3": "2 Y at 2.78 and 2.80 Å (95° apart)"}, "lowest_mixture_of_other_formulas": [{"formula": "YBr3", "space_group": "R-3", "share_of_atoms": 0.8, "formation_energy_eV_per_atom": -2.132, "structure_is_by_analogy": true}, {"formula": "Br2", "share_of_atoms": 0.2}], "energy_above_that_mixture_meV_per_atom": 54}, "notes_on_the_results": {"notes": ["Through its 6 Br, Y shares edges with 3 Y.", "The strongest bonds, judged by their lengths, form layers and separate Br₂ groups, and the shortest contact between those is Br–Br at 3.41 Å.", "No moments survive from a start with parallel spins.", "The band gap is indirect, from the zone-boundary point k = (0, 0, 0.5) to the zone-boundary point k = (0.5, 0.5, 0). The least direct gap lies at a point near k = (0.48, 0.17, 0). Here k is in the reciprocal axes of the conventional cell."]}, "run_times": {"relaxation_and_ground_state": ["The learned potential PET-MAD, first guess at the structure, which DFT may not use (10 atoms): 10 s on 4 vCPUs (AMD EPYC).", "r²SCAN+rVV10 single point (10 atoms, 24 k-points, spin-polarised): 9 s on 4 vCPUs (AMD EPYC).", "r²SCAN+rVV10 relaxation, 3 runs (10 atoms): from 3 s (24 k-points, 2 steps) to 10 s (24 k-points, 9 steps) on 16 vCPUs, summing to 21 s.", "r²SCAN+rVV10 single point with band energies, 2 runs (10 atoms, 24 k-points): 7 s (bands at 49 k-points) and 8 s (bands at 33 k-points) on 16 vCPUs (Intel Xeon).", "r²SCAN+rVV10 single point with band energies (10 atoms, 24 k-points, bands at 10 k-points): 5 s on 4 vCPUs (AMD EPYC).", "Together these used 11 vCPU-minutes."]}}